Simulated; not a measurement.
{"formula": "Zr5Co2Ni", "space_group": "I4/mcm", "property": "Bader charges", "method": {"name": "r²SCAN, with Bader's analysis of the density", "program": "our DFT code", "known_error": "In our tests on over 100 crystals, our DFT code's and VASP's mean charges of an element differed by 0.01 e in the median, and by about 0.3 e at most, in perchlorates, where our DFT code's match a calculation with all the electrons."}, "notes": ["Sites are numbered by element in the order of the structure's list, and are given only where an element's atoms differ by 0.05 e or more.", "A Bader charge is not an oxidation state: in a salt it's usually smaller, and in an alloy it also counts how the atoms share the space.", "Our own script averages the atoms' charges, and gives any maximum of the density on a bond between two like atoms of a non-metal or metalloid to those atoms.", "Electrons between the atoms, as in an electride, count as an atom's unless the density has a maximum there.", "The remaining notes are on the crystal's structure and ground state.", "r²SCAN puts the magnetic metals Cr, Fe and Co too low in energy beside many of their compounds, so one that has been made can seem unstable, most of all where that element is among its competing phases."], "caution": "The crystal's structure or ground state is in some doubt; see the notes after the results.", "structure": {"cell": {"a": 6.534, "c": 13.478}, "sites": [["Zr", "4c", 0, 0, 0], ["Zr", "16l", 0.1683, 0.6683, 0.1487], ["Co", "8h", 0.3693, 0.8693, 0], ["Ni", "4a", 0, 0, 0.25]], "relaxed_in": "r²SCAN", "starting_structure": "a calculated one from the Alexandria database"}, "values": {"mean_charges_e": {"Zr": 1.11, "Co": -1.68, "Ni": -2.16}, "charges_of_unlike_sites_e": {"Zr1": 1.04, "Zr2": 1.12}, "mean_basin_volumes_Å3": {"Zr": 16.5, "Co": 19.0, "Ni": 23.4}}, "ground_state": {"method": "r²SCAN", "program": "our DFT code", "energy_above_hull_meV_per_atom": 116, "magnetic_order": "antiferromagnetic", "kind_of_order_is_decided_in_this_method": false}, "notes_on_the_results": {"notes": ["The remaining notes are on the crystal's structure and ground state.", "The magnetic order is undecided, since the lowest states are too close to rank with confidence. DFT often gives a metal weak moments that the real one lacks, so this one's may not be real."]}, "run_times": {"this_property": ["Our DFT code, r²SCAN single point with Bader charges (32 atoms, 196 k-points, spin-polarised): 4.9 min on 16 vCPUs (AMD EPYC)."]}}